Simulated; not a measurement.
{"series": "The resistance of grain boundaries in W (bcc): the misorientation of the (114) twin, on other planes through [1-10]", "what_changes": "the plane's inclination to (114). A member keeps its usual name, which may be another description of the same boundary.", "about": "These values are gathered from the members' own records, and the series may have further members that aren't given here. A pair of members is compared in the methods that have both. The methods disagree on it if two put it in opposite orders, each by more than any stated margin, and it's otherwise too close to tell if one is within that margin. Signs are counted likewise. A percentage is null where the mean size is within the margin. Agreement between methods doesn't show that they're right.", "quantities": [{"quantity": "the specific resistance at 300 K, in fΩ m²", "methods_and_checks": ["Landauer transmission from plane-wave DFT, in r²SCAN, PBEsol, LAK (the meta-GGA of Lebeda, Aschebrock and Kümmel) and PBEsol+SOC (with spin–orbit coupling), across one flat, ordered boundary that r²SCAN relaxed from potentials' proposals. The resistance leaves out the perfect crystals' ballistic one. This method missed its lab check. As a share of what measured polycrystals show for each boundary crossed, which is itself uncertain by up to twofold, the median resistance of clean coincidence boundaries was about 90% in Al, 20% in Cu and 20% in Ni. Against less certain measurements it was about 50% in Au and 80% in Mo. Aluminium's coherent twin resisted 9 times as much as in its one measurement, in each of two programs. Earlier studies by this method missed too, as real boundaries in bulk metals resisted more than the calculated ones."], "members": [{"member": "Σ9 (114)[1-10] symmetric tilt boundary, at 0°", "note": "In the transmission's longer slab r²SCAN leaves a force of 0.10 eV/Å on a relaxed atom.", "r²SCAN": 1.32, "PBEsol": 1.22, "LAK": 1.54, "PBEsol+SOC": 1.6}, {"member": "Σ9 (7 7 10)/(-1 -1 14)[1-10] asymmetric tilt boundary, at 25.2°", "note": "In the transmission's longer slab r²SCAN leaves a force of 0.14 eV/Å on a relaxed atom.", "r²SCAN": 1.74, "PBEsol": 1.58, "LAK": 2.03, "PBEsol+SOC": 1.81}, {"member": "Σ9 (111)/(-1-15)[1-10] asymmetric tilt boundary, at 35.3°", "r²SCAN": 1.76, "PBEsol": 1.65, "LAK": 1.99, "PBEsol+SOC": 1.83}, {"member": "Σ9 (552)/(-1-12)[1-10] asymmetric tilt boundary, at 54.7°", "note": "In the transmission's longer slab r²SCAN leaves a force of 0.12 eV/Å on a relaxed atom.", "r²SCAN": 1.67, "PBEsol": 1.51, "LAK": 1.97, "PBEsol+SOC": 1.78}, {"member": "Σ9 (110)/(-7-78)[1-10] asymmetric tilt boundary, at 70.5°", "note": "In the transmission's longer slab r²SCAN leaves a force of 0.17 eV/Å on a relaxed atom.", "r²SCAN": 1.74, "PBEsol": 1.58, "LAK": 2.09, "PBEsol+SOC": 1.81}, {"member": "Σ9 (221)[1-10] symmetric tilt boundary, at 90°", "note": "In r²SCAN, PBEsol and PBEsol+SOC: the program didn't reach its target for the k-points. In the transmission's longer slab r²SCAN leaves a force of 0.16 eV/Å on a relaxed atom.", "r²SCAN": 1.84, "PBEsol": 1.69, "LAK": 2.17, "PBEsol+SOC": 1.95}], "agreement": {"margin": 0.02, "all methods": {"on_each_member's_sign": {"agree": 6, "disagree": 0}, "on_each_pair's_order": {"agree": 11, "disagree": 2, "too_close_to_tell": 2}}, "PBEsol against r²SCAN": {"on_each_member's_sign": {"agree": 6, "disagree": 0}, "on_each_pair's_order": {"agree": 12, "disagree": 0, "too_close_to_tell": 3}, "mean_difference": -0.14, "mean_absolute_difference_as_percent_of_the_mean_size": 8.3, "mean_absolute_difference_in_changes_between_members_as_percent_of_their_mean_size": 16.0}, "LAK against r²SCAN": {"on_each_member's_sign": {"agree": 6, "disagree": 0}, "on_each_pair's_order": {"agree": 11, "disagree": 0, "too_close_to_tell": 4}, "mean_difference": 0.287, "mean_absolute_difference_as_percent_of_the_mean_size": 17.1, "mean_absolute_difference_in_changes_between_members_as_percent_of_their_mean_size": 33.4}, "PBEsol+SOC against r²SCAN": {"on_each_member's_sign": {"agree": 6, "disagree": 0}, "on_each_pair's_order": {"agree": 12, "disagree": 0, "too_close_to_tell": 3}, "mean_difference": 0.118, "mean_absolute_difference_as_percent_of_the_mean_size": 7.1, "mean_absolute_difference_in_changes_between_members_as_percent_of_their_mean_size": 42.2}}}]}